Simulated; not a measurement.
{"formula": "Cr2GaC", "space_group": "P6_3/mmc", "property": "the elastic constants, and the bulk, shear and Young's moduli", "method": {"name": "small strains, starting from the crystal as relaxed in PBEsol", "program": "our DFT code", "run_in": "PBEsol", "as_run": ["Our DFT code strained the relaxed crystal, in PBEsol."], "in_general": "The cell is strained slightly along each independent direction, its atoms are relaxed, and the elastic constants are read from the stresses, in the ground state's own method and magnetic order. The moduli are Hill's means for a dense polycrystal at 0 K. They say how a perfect crystal gives at first, and nothing of when it yields or breaks. Our DFT code, VASP or ABINIT gives the forces and stresses, and our own scripts fit the constants to them. Outside our DFT code they also relax the atoms, and they correct VASP's stress for its cutoff."}, "notes": ["Our DFT code strained the relaxed crystal, in PBEsol."], "values": {"bulk_modulus_in_GPa": 193, "shear_modulus_in_GPa": 129, "Young's_modulus_in_GPa": 317}, "structure": {"cell": {"a": 2.833, "c": 12.381}, "sites": [["Cr", "4f", "1/3", "2/3", 0.585], ["Ga", "2c", "1/3", "2/3", 0.25], ["C", "2a", 0, 0, 0]], "relaxed_in": "PBEsol", "starting_structure": "a calculated one from the Materials Project"}, "notes_on_the_results": {"notes": ["Elastic constants in GPa (atoms relaxed under strains of about 2%, x along a and y in the plane of a and b, averaged over magnetic domains): C₁₁ = 343, C₁₂ = 81.0, C₁₃ = 135, C₃₃ = 362, C₄₄ = 144.", "A polycrystal, by Hill's mean: bulk modulus 193 GPa, shear modulus 129 GPa, Young's modulus 317 GPa, Poisson's ratio 0.23."]}, "run_times": {"this_calculation": ["Our DFT code, PBEsol relaxation in a fixed cell for the elastic constants, 7 runs (16 atoms, 1,716 k-points, spin-polarised): from 2.3 min (3 steps) to 8.9 min (4 steps) on 16 vCPUs, summing to 30 min."]}}